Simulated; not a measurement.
{"formula": "NpOs2", "space_group": "Fd-3m", "property": "surface energy and work function", "of": {"face": "(1 1 1)", "termination": "half a plane of Os, with Np at 0.55 Å beneath it as cut"}, "method": {"name": "r²SCAN on a slab", "program": "dft", "known_error": "In our r²SCAN tests on four faces of Fe and Ni, work functions were 0.25 to 1.0 eV too low, and Fe's mean surface energy matched measurement; other magnets' are untested."}, "notes": ["The slab was started in the crystal's magnetic order, and no other was tried at the face.", "Its f electrons can settle in other orbitals than the crystal's, which isn't checked directly. In our tests that moved a metal's surface energy by about 0.1 J/m², and made an oxide's far too high.", "The surface stress is rough: in our test on one face of a metal, it went from 0.8 to 1.9 N/m with the mesh and the thickness.", "The moments are sizes, for each element's outermost atoms, however deep those lie. Each is within a sphere whose radius is about 0.4 of its atom's shortest bond, so a change in that bond at the face changes the value by that alone.", "The cut leaves half of one plane on each side, and a face that ends in a whole plane can have very different values.", "The cut breaks 36.4 Np–Os (3.13 Å), 12.1 Np–Np (3.27 Å) and 12.1 Os–Os (2.67 Å) bonds per nm², for the two new faces together.", "The slab is bare and stoichiometric. A learned potential (PET-OMat) chose its cut and starting positions, from which r²SCAN relaxed it. A reconstruction may have been missed, and no other thickness was tried.", "The values leave out spin–orbit coupling.", "The remaining notes are on the crystal's structure and ground state.", "A real form can lie above another if it is made at high pressure or temperature. DFT can also misrank two forms, as r²SCAN puts rutile above anatase, and hcp Co above bcc.", "A partly filled 5f shell has several states in r²SCAN, and a calculation can end in one that is up to 0.1 eV per atom above the lowest, with another gap and another ranking of the magnetic orders. In our tests, r²SCAN's volumes for metals with moments on uranium, plutonium or americium ran from 6% too small to 15% too large.", "The ground state's moments on neptunium are the spins alone, without the orbital moments that spin–orbit coupling brings. The real moments on neptunium, and their order, may be quite different, and in many such metals they vanish.", "DFT can miss strong correlation in the 5f bands of neptunium, so the real states at the Fermi level may be quite different.", "r²SCAN can give a metal moments that are too large, or that the real one lacks, and can choose the wrong order."], "caution": "Some of these results are doubtful; see the notes after them.", "structure": {"origin_choice": 2, "cell": {"a": 7.554}, "sites": [["Np", "8a", 0.125, 0.125, 0.125], ["Os", "16d", 0.5, 0.5, 0.5]], "relaxed_in": "r²SCAN", "starting_structure": "a measured one from the Crystallography Open Database", "slab": {"atoms": 36, "thickness_A": 13.1, "surface_cell": {"a": 5.34, "b": 9.25, "gamma": 90.0}}}, "values": {"surface_energy_J_per_m2": 2.15, "work_function_eV": 2.97, "tensile_surface_stress_averaged_over_directions_N_per_m": 3.2, "outer_atoms_move_out_from_slab_middle_A": {"Os": -0.28}, "moment_within_spheres_of_topmost_atoms_μB": {"Os": 0.14, "Np": 3.77}, "their_moment_within_spheres_in_the_crystal_μB": {"Os": 0.33, "Np": 3.43}}, "ground_state": {"method": "r²SCAN", "program": "dft", "energy_above_hull_meV_per_atom": 14, "magnetic_order": "ferromagnetic"}, "notes_on_the_results": {"notes": ["The final run leaves forces of up to 0.28 eV/Å, so the slab isn't fully relaxed.", "Another cut of this face gives 2.52 J/m², as the mean of its two sides.", "Another cut of this face gives 2.32 J/m², as the mean of its two sides.", "The remaining notes are on the crystal's structure and ground state.", "The crystal lies 14 meV per atom above another structure of this formula, one built by analogy with a form of CeOs₂, in space group P6_3/mmc."]}, "run_times": {"this_property": ["The learned potential PET-OMat, screening and relaxations of candidate slabs, 3 runs (at most 96 atoms): from 42 s (1 face) to 5.8 min (7 faces) on 16 vCPUs (AMD EPYC), summing to 7.6 min.", "r²SCAN relaxation in a fixed cell, with its SCF unconverged, 3 runs (spin-polarised, cell with vacuum): from 26 min (30 atoms, 28 k-points) to 7.3 h (60 atoms, 16 k-points, 3 steps) on 16 vCPUs (AMD EPYC), summing to 9.2 h.", "r²SCAN relaxation in a fixed cell, unfinished (30 atoms, 28 k-points, spin-polarised, cell with vacuum): 5.0 h on 32 vCPUs (AMD EPYC).", "r²SCAN relaxation in a fixed cell, out of memory (60 atoms, 16 k-points, spin-polarised, cell with vacuum): 6 s on 32 vCPUs (AMD EPYC).", "r²SCAN relaxation in a fixed cell, 6 runs (spin-polarised, cell with vacuum): from 3.9 min (18 atoms, 49 k-points, 5 steps) to 2.6 h (36 atoms, 28 k-points, 13 steps) on 16 vCPUs (AMD EPYC), summing to 6.3 h.", "r²SCAN single point, 6 runs (spin-polarised): from 2.3 min (18 atoms, 121 k-points, cell with vacuum) to 98 min (36 atoms, 64 k-points, cell with vacuum) on 16 vCPUs (AMD EPYC), summing to 2.4 h.", "r²SCAN single point, 2 runs (6 atoms, spin-polarised): 4.5 min (1,815 k-points) and 6.2 min (2,178 k-points) on 4 vCPUs (AMD EPYC).", "r²SCAN single point, 2 runs (spin-polarised, cell with vacuum): 19 min (18 atoms, 121 k-points) and 74 min (36 atoms, 66 k-points) on 32 vCPUs.", "r²SCAN single point, with its SCF unconverged (36 atoms, 66 k-points, spin-polarised, cell with vacuum): 76 min on 16 vCPUs (AMD EPYC).", "Together these used 519 vCPU-hours.", "These runs were for 8 cuts of its faces together."]}}